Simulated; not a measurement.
{"material": "amorphous SiO₂/largely crystalline HfO₂ with an oxide layer of Ac, at 10.9×10¹⁴ cations/cm²", "family": "thinner and thicker dipole layers between amorphous silica and largely crystalline hafnia", "design": {"dopant": "Ac", "codopant": null, "share": 50, "cations": 12}, "added_cations_1e14_per_cm2": {"Ac": 10.88}, "method": "Learned potentials made this structure. NEP89 quenched the two films, and PET-MAD relaxed them, and then, with every mass set to 25 u, melted the middle of the stack at 5000 K, held it at 3200 K for 4.5 ps, cooled it to 1400 K in 9 ps and then to 100 K, and relaxed it. r²SCAN at 500 eV (PAW, Γ point, dipole correction) then relaxed it for up to 12 steps, towards 0.12 eV/Å. Atoms tagged 0 stayed where the potentials put them, and those tagged 2 moved as one body. The undoped stacks' and crystalline oxides' values were calculated beforehand in the DFT code, with the same PAW files. A threshold shift is the vacuum step of a blank, which is the same stack with a layer of HfO₂, less this stack's. The blank's layer has as many cations as this one. What HSE06 adds to the blank is taken from a blank with eight. No cell was tested for whether bonds still join the silica to the hafnia.", "check_against_measurements": "At this dose the method failed its check. With La, Al and Y, mean shifts from the blank were 0.37 V off, where predicting no shift gives 0.29, though the three came out in the measured order. From the stack with no layer, which wasn't the check's zero, they were 0.20 V off. The measured values were interpolated or scaled from other doses, and the other elements and quantities are unchecked at this one. No measured shift was compared for Ac.", "limits": "There is no silicon channel, gate metal or fixed charge, and the layer was put at the interface by hand. The potentials have no explicit long-range electrostatics. PET-MAD's energies favour large dipoles more than r²SCAN's do, so it probably exaggerates differences between layers. The slab's free faces can set its gap. The melt's height is fixed by an assumed volume for each oxide, which the added thickness mostly repeats.", "note": "This is one small glass. Its step scatters from glass to glass by 0.6 to 1.2 V, depending on the layer, so only the mean of many is a prediction. A state's shares are as the DFT code divides it among the atoms, and another division would give other shares.", "zero_of_the_shifts": "The blank only adds HfO₂ to HfO₂, which should shift nothing, yet its vacuum step lies 0.41 ± 0.05 V from that of the stack with no layer, for an unknown cause. So the zero of these shifts is unsure by about that much, and those from the blank were mostly more negative than the measured ones.", "threshold_shift_of_all_cells_V": {"mean": -0.761, "standard_error": 0.081, "cells": 127, "mean_from_the_stack_with_no_layer": -0.349}, "r2SCAN": {"vacuum_step_hafnia_less_silica_eV": -0.167, "slab_gap_eV": 3.767, "highest_filled_state_shares": {"O": 0.87, "Si": 0.0, "Hf": 0.01, "Ac": 0.11}, "lowest_empty_state_shares": {"O": 0.65, "Si": 0.07, "Hf": 0.05, "Ac": 0.22}, "threshold_shift_V": -1.582, "largest_force_left_eV_per_angstrom": 0.246, "dopants": {"Ac": {"effective_coordination_number": 5.6, "oxygen_bond_angstrom": 2.511, "share_of_its_oxygens_on_Si": 0.52, "share_of_its_oxygens_on_Hf": 0.38}}, "Si_O_Si_bridges": 38, "oxygens_on_one_Si": 19, "O_O_bonds": 0}, "structure_from_the_learned_potentials": {"cell_angstrom": [10.5, 10.5, 32.0], "elements": "O Si O O O Si Si Si Si O O Si O O O O Si O O O O O O Si O Si O O O O O Si O O O O Si O O Si O O Si O Si Si O O O Si Si Si Si O Si Si O Si O O O Si Si O O O O O O O O O O Hf O O O Hf Hf Hf O O O Hf O O O O Hf Hf Hf Hf O Hf Hf O O O O O Hf Hf O O O Hf Hf Hf O O O O O O O Hf O O O O O O O Hf O O Hf Hf Hf O O Hf O O O O Hf O O O O O O Hf O O Ac Ac Ac Ac O O O O O Ac O O Ac Ac O O Ac O O O Ac Ac O Ac O O Ac O", "tags": "100111011111110000011000110101110111101010111000010100011101000001110001222211122121211111112122112221212221222211121112211212122111221122112212111111111111111111111111111111", "positions_angstrom": [[1.912, 10.245, 17.212], [4.524, 10.298, 6.017], [1.972, 4.996, 6.563], [3.28, 10.492, 10.019], [2.725, 4.084, 13.55], [2.992, 1.155, 11.144], [3.104, 3.962, 7.133], [2.193, 7.761, 11.628], [8.006, 6.953, 11.315], [0.916, 8.065, 10.66], [8.088, 8.553, 14.714], [3.231, 10.011, 13.582], [1.205, 2.23, 16.02], [9.479, 9.964, 12.799], [4.598, 0.019, 7.655], [3.506, 0.895, 5.354], [0.924, 6.164, 7.028], [7.426, 4.479, 6.41], [9.435, 8.549, 8.727], [2.083, 4.528, 10.945], [3.725, 2.488, 10.482], [1.912, 10.171, 6.958], [0.801, 6.593, 8.597], [9.848, 1.529, 6.361], [9.327, 6.475, 10.438], [9.406, 9.438, 14.418], [3.828, 8.836, 5.793], [7.105, 3.244, 16.882], [4.62, 3.964, 6.466], [0.229, 4.473, 12.793], [4.762, 4.784, 10.77], [10.351, 7.476, 9.571], [3.237, 8.404, 8.311], [5.59, 3.497, 14.667], [5.533, 8.005, 12.3], [4.043, 9.042, 14.599], [2.212, 0.965, 16.193], [7.57, 10.186, 7.61], [7.031, 5.542, 15.506], [2.565, 8.672, 6.837], [9.46, 0.324, 15.255], [9.697, 3.078, 6.768], [6.97, 3.915, 15.404], [8.038, 8.533, 11.169], [5.153, 7.734, 10.812], [2.15, 1.126, 6.236], [9.974, 0.565, 7.674], [9.91, 5.659, 6.644], [6.497, 2.114, 6.997], [3.438, 4.063, 10.156], [7.138, 0.727, 6.426], [8.339, 10.087, 11.553], [8.919, 4.444, 7.116], [8.658, 4.427, 8.734], [4.135, 9.626, 8.94], [6.244, 4.848, 10.079], [5.372, 8.89, 9.707], [1.786, 4.884, 12.563], [6.092, 4.233, 8.612], [3.822, 0.669, 12.543], [2.488, 2.455, 7.132], [8.942, 10.105, 8.492], [6.124, 3.7, 7.069], [1.508, 7.546, 6.354], [8.492, 1.073, 5.582], [6.493, 6.556, 10.369], [8.818, 0.181, 10.051], [7.915, 6.371, 12.778], [3.309, 4.565, 8.598], [6.03, 0.002, 5.481], [0.724, 1.404, 5.504], [1.488, 1.528, 11.521], [3.636, 2.846, 24.828], [5.386, 3.962, 25.11], [0.139, 5.372, 24.628], [5.379, 5.333, 26.579], [3.607, 1.83, 20.891], [7.142, 0.449, 22.515], [7.171, 5.674, 22.538], [7.139, 1.379, 26.219], [7.137, 0.123, 24.637], [1.922, 1.538, 22.835], [1.885, 0.083, 26.591], [5.432, 3.07, 21.295], [7.133, 8.096, 24.82], [5.358, 9.492, 22.979], [1.926, 9.557, 22.791], [9.095, 5.886, 17.25], [3.695, 5.377, 19.091], [3.653, 0.35, 22.494], [0.132, 5.682, 22.483], [1.898, 2.951, 21.453], [3.624, 5.373, 24.628], [8.922, 2.983, 21.175], [8.89, 3.961, 25.113], [8.883, 5.336, 26.58], [3.501, 4.39, 21.026], [5.376, 4.299, 22.92], [8.891, 0.084, 26.589], [5.386, 0.084, 26.593], [5.384, 9.214, 25.12], [3.645, 5.726, 22.554], [3.633, 0.122, 24.636], [10.304, 9.615, 20.855], [0.138, 2.846, 24.83], [3.63, 6.624, 26.213], [1.887, 3.964, 25.116], [0.144, 0.355, 22.476], [0.138, 0.124, 24.632], [0.132, 8.098, 24.823], [5.39, 2.526, 26.639], [1.879, 7.776, 26.643], [10.246, 6.897, 20.605], [5.415, 6.828, 22.804], [7.141, 9.54, 21.021], [3.638, 1.377, 26.219], [2.439, 4.051, 18.347], [7.147, 7.03, 20.822], [7.091, 1.851, 20.896], [1.889, 2.526, 26.646], [5.384, 7.774, 26.641], [4.117, 6.862, 20.598], [3.672, 1.607, 16.524], [7.131, 6.627, 26.209], [8.92, 4.261, 22.873], [7.129, 5.372, 24.624], [5.503, 8.264, 21.351], [8.884, 9.214, 25.116], [0.138, 1.375, 26.22], [2.238, 6.837, 18.534], [0.239, 1.814, 20.925], [8.828, 8.264, 21.349], [7.14, 2.847, 24.826], [8.88, 7.776, 26.64], [7.164, 4.369, 20.992], [1.886, 4.271, 23.011], [1.882, 9.214, 25.116], [3.632, 8.097, 24.829], [8.96, 3.317, 19.094], [5.373, 1.526, 22.71], [1.883, 5.334, 26.59], [8.888, 2.527, 26.646], [8.881, 9.492, 22.99], [0.132, 6.628, 26.213], [2.373, 9.059, 12.572], [8.897, 1.509, 22.647], [4.774, 1.109, 18.638], [0.315, 5.176, 18.602], [8.676, 1.437, 17.493], [0.16, 1.909, 13.637], [7.013, 0.239, 12.12], [1.902, 6.741, 22.35], [2.201, 0.321, 14.605], [3.556, 7.36, 10.797], [6.801, 0.467, 17.985], [1.872, 8.347, 20.513], [8.284, 3.422, 14.544], [0.278, 4.308, 20.99], [6.684, 2.452, 12.644], [7.127, 5.086, 18.48], [7.319, 4.127, 10.994], [1.896, 6.523, 12.651], [9.538, 5.939, 14.862], [8.962, 2.23, 12.064], [4.799, 5.668, 17.504], [0.123, 8.399, 14.789], [2.051, 8.002, 16.169], [6.096, 7.522, 14.427], [4.07, 9.676, 20.733], [9.83, 3.599, 10.487], [1.324, 5.771, 15.901], [8.89, 6.817, 22.791], [3.286, 4.011, 15.887], [5.215, 3.502, 19.253]]}, "structure_after_r2SCAN": {"cell_angstrom": [10.5, 10.5, 32.0], "elements": "O Si O O O Si Si Si Si O O Si O O O O Si O O O O O O Si O Si O O O O O Si O O O O Si O O Si O O Si O Si Si O O O Si Si Si Si O Si Si O Si O O O Si Si O O O O O O O O O O Hf O O O Hf Hf Hf O O O Hf O O O O Hf Hf Hf Hf O Hf Hf O O O O O Hf Hf O O O Hf Hf Hf O O O O O O O Hf O O O O O O O Hf O O Hf Hf Hf O O Hf O O O O Hf O O O O O O Hf O O Ac Ac Ac Ac O O O O O Ac O O Ac Ac O O Ac O O O Ac Ac O Ac O O Ac O", "tags": "100111011111110000011000110101110111101010111000010100011101000001110001222211122121211111112122112221212221222211121112211212122111221122112212111111111111111111111111111111", "positions_angstrom": [[1.969, 10.251, 17.06], [4.524, 10.298, 6.017], [1.972, 4.996, 6.563], [3.255, 10.527, 9.946], [2.813, 4.118, 13.438], [2.982, 1.23, 11.025], [3.104, 3.962, 7.133], [2.224, 7.794, 11.592], [7.988, 6.989, 11.235], [0.928, 8.106, 10.648], [8.175, 8.564, 14.553], [3.364, 10.147, 13.448], [1.23, 2.236, 15.987], [9.483, 10.039, 12.683], [4.598, 0.019, 7.655], [3.506, 0.895, 5.354], [0.924, 6.164, 7.028], [7.426, 4.479, 6.41], [9.435, 8.549, 8.727], [2.114, 4.579, 10.883], [3.767, 2.526, 10.373], [1.912, 10.171, 6.958], [0.801, 6.593, 8.597], [9.848, 1.529, 6.361], [9.332, 6.495, 10.401], [9.484, 9.448, 14.281], [3.828, 8.836, 5.793], [7.148, 3.358, 16.962], [4.62, 3.964, 6.466], [0.276, 4.461, 12.696], [4.793, 4.83, 10.758], [10.361, 7.49, 9.577], [3.237, 8.404, 8.311], [5.707, 3.445, 14.701], [5.501, 7.87, 12.279], [4.304, 9.3, 14.428], [2.305, 1.01, 16.106], [7.57, 10.186, 7.61], [7.294, 5.446, 15.366], [2.565, 8.672, 6.837], [9.642, 0.289, 15.168], [9.697, 3.078, 6.768], [7.121, 3.82, 15.4], [8.031, 8.564, 11.094], [5.138, 7.702, 10.786], [2.15, 1.126, 6.236], [9.974, 0.565, 7.674], [9.91, 5.659, 6.644], [6.497, 2.114, 6.997], [3.478, 4.106, 10.146], [7.138, 0.727, 6.426], [8.312, 10.125, 11.501], [8.919, 4.444, 7.116], [8.658, 4.427, 8.734], [4.135, 9.626, 8.94], [6.286, 4.856, 10.071], [5.364, 8.891, 9.705], [1.821, 4.904, 12.492], [6.092, 4.233, 8.612], [3.864, 0.801, 12.391], [2.488, 2.455, 7.132], [8.942, 10.105, 8.492], [6.124, 3.7, 7.069], [1.508, 7.546, 6.354], [8.492, 1.073, 5.582], [6.52, 6.565, 10.266], [8.81, 0.221, 10.004], [7.889, 6.373, 12.675], [3.309, 4.565, 8.598], [6.03, 0.002, 5.481], [0.724, 1.404, 5.504], [1.478, 1.607, 11.366], [4.015, 3.854, 24.209], [5.765, 4.971, 24.491], [0.518, 6.381, 24.009], [5.758, 6.342, 25.96], [4.035, 2.736, 20.299], [7.478, 1.381, 21.895], [7.554, 6.609, 21.93], [7.518, 2.388, 25.6], [7.516, 1.131, 24.018], [2.294, 2.513, 22.144], [2.264, 1.091, 25.972], [5.748, 4.007, 20.755], [7.512, 9.105, 24.201], [5.723, 10.446, 22.364], [2.284, 10.529, 22.16], [9.262, 6.702, 16.796], [3.982, 6.125, 18.575], [4.008, 1.301, 21.857], [0.531, 6.663, 21.882], [2.273, 3.912, 20.716], [4.003, 6.382, 24.009], [9.281, 3.908, 20.615], [9.268, 4.969, 24.493], [9.262, 6.344, 25.96], [3.924, 5.304, 20.569], [5.784, 5.268, 22.358], [9.27, 1.092, 25.97], [5.765, 1.092, 25.973], [5.762, 10.222, 24.5], [4.0, 6.714, 21.966], [4.012, 1.13, 24.016], [10.639, 10.562, 20.195], [0.517, 3.854, 24.211], [4.008, 7.633, 25.594], [2.266, 4.972, 24.497], [0.531, 1.302, 21.823], [0.517, 1.132, 24.012], [0.511, 9.106, 24.204], [5.769, 3.534, 26.02], [2.258, 8.785, 26.024], [10.63, 7.822, 20.07], [5.776, 7.798, 22.206], [7.505, 10.433, 20.467], [4.016, 2.385, 25.6], [2.614, 4.643, 18.414], [7.54, 7.92, 20.238], [7.365, 2.701, 20.232], [2.268, 3.534, 26.027], [5.763, 8.782, 26.022], [4.553, 7.724, 19.895], [3.732, 1.69, 16.445], [7.51, 7.635, 25.589], [9.258, 5.231, 22.312], [7.508, 6.38, 24.005], [5.879, 9.161, 20.729], [9.263, 10.222, 24.496], [0.517, 2.383, 25.6], [2.469, 7.471, 18.098], [0.587, 2.722, 20.286], [9.206, 9.182, 20.763], [7.519, 3.855, 24.206], [9.258, 8.784, 26.021], [7.528, 5.227, 20.446], [2.239, 5.238, 22.387], [2.261, 10.222, 24.497], [4.011, 9.105, 24.21], [9.293, 4.158, 18.576], [5.738, 2.485, 22.17], [2.262, 6.342, 25.971], [9.266, 3.535, 26.027], [9.29, 10.45, 22.382], [0.511, 7.636, 25.594], [2.507, 9.089, 12.522], [9.237, 2.441, 22.03], [5.525, 1.766, 18.2], [0.512, 5.961, 18.139], [9.179, 1.789, 17.217], [0.151, 1.916, 13.59], [6.939, 0.218, 12.009], [2.3, 7.72, 21.703], [2.303, 0.393, 14.49], [3.536, 7.353, 10.709], [7.338, 0.599, 17.587], [2.232, 9.306, 19.73], [8.412, 3.11, 14.681], [0.553, 5.199, 20.491], [6.622, 2.419, 12.609], [7.438, 5.754, 17.971], [7.331, 4.116, 10.981], [1.906, 6.553, 12.612], [9.662, 6.159, 14.531], [8.918, 2.19, 12.016], [4.59, 6.389, 16.628], [0.246, 8.432, 14.45], [2.323, 8.104, 15.73], [6.138, 7.516, 14.467], [4.452, 10.574, 20.116], [9.882, 3.476, 10.441], [1.448, 5.824, 15.706], [9.262, 7.78, 22.234], [3.306, 4.128, 15.787], [5.452, 4.57, 18.732]]}, "run_times": ["melt and quench of 2 cells with the learned potential PET-MAD, 64 runs (174 atoms): 2,699 to 5,147 s each on 4 vCPUs (AMD EPYC, Intel Xeon).", "r²SCAN relaxation, 128 runs (174 atoms): 419 to 4,135 s each on 16 vCPUs (AMD EPYC, Intel Xeon).", "a step, with no result as it stopped with an error, 8 runs: 7 to 9 s each on 16 vCPUs (AMD EPYC, Intel Xeon)."]}